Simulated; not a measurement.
{"formula": "La4MgCo", "space_group": "F-43m", "property": "optical response and colour of a metal", "method": {"name": "r²SCAN", "program": "dft", "known_error": "In our tests on 21 metals, its reflectance near 633 nm missed the measured one by 4 percentage points in the median, but by 19 to 28 in copper, TiN and AuAl₂, and in an earlier test by 38 in VN."}, "notes": ["The spectrum is that of independent particles, without local fields or spin–orbit coupling. The free electrons' damping isn't calculated, but taken as 0.1 eV. The transitions between bands are smeared by 0.1 eV, and their lifetimes, which would smooth peaks and dips, are left out.", "A reflectance is a flat surface's at normal incidence, and the colour is that of its mirror reflection in daylight. They and ε are means over polarisations. The film is free-standing and has that mean ε, and the sunlight is AM1.5G. The sphere is far smaller than the wavelength, and a value for a range is a mean over photon energy. The dip is the lowest clear local minimum from 390 to 750 nm, and its place is only rough.", "r²SCAN misplaces the f levels of La, so the transitions from or to them are unreliable.", "The lowest plasmon is taken as the first energy at which ε₁ rises through zero with an ε₂ under 2, or under 5 if that zero is sharp. The strongest peak of energy loss can lie far higher. Over 8 eV ε₁ often grazes zero, so the plasmon can be many eV wide, and another zero could have counted. Its energy hasn't been tested against measurement.", "The remaining notes are on the crystal's structure and ground state.", "r²SCAN puts the magnetic metals Cr, Fe and Co too low in energy beside many of their compounds, so one that has been made can seem unstable, most of all where that element is among its competing phases."], "values": {"unscreened_plasma_energy_of_free_electrons_eV": 1.34, "lowest_plasmon_eV": 10.13, "interband_onset_eV": null, "reflectance_percent": {"450 nm": 58, "550 nm": 66, "633 nm": 67, "650 nm": 67}, "permittivity_at_633_nm": {"ε1": -12, "ε2": 25}, "dip_in_reflectance": {"wavelength_nm": 440, "reflectance_percent": 57}, "interband_ε2": {"0.5 eV": 112, "0.75 eV": 72, "1 eV": 59, "1.25 eV": 46, "1.5 eV": 34, "2 eV": 24, "3 eV": 13, "5 eV": 3.5}, "plasmonic_quality_−ε1/ε2_at_633_nm": 0.48, "colour_CIELAB": {"L*": 85, "a*": -1, "b*": 6, "C*": 7}, "sunlight_absorbed_by_an_opaque_piece_percent": 33, "daylight_through_a_10_nm_film_percent": 22, "absorption_of_a_small_sphere_in_water_um2_per_um3": {"400 to 700 nm": 16, "700 to 1350 nm": 3.6}, "mean_interband_ε2_from_800_to_2500_nm": 60}, "structure": {"cell": {"a": 14.185}, "sites": [["La", "16e", 0.0933, 0.0933, 0.0933], ["La", "24f", 0.3089, 0, 0], ["La", "24g", 0.5624, 0.25, 0.25], ["Mg", "16e", 0.3275, 0.3275, 0.3275], ["Co", "16e", 0.8898, 0.8898, 0.8898]], "relaxed_in": "r²SCAN", "starting_structure": "a calculated one from the Materials Project"}, "ground_state": {"method": "r²SCAN", "program": "dft", "energy_above_hull_meV_per_atom": 19, "magnetic_order": "none"}, "notes_on_the_results": {"notes": ["With the transitions between bands, the lowest plasmon lies at 10.13 eV, where the mean ε₁ rises through zero and ε₂, with the free electrons' part, is 0.71.", "The mean ε₂ of the transitions between bands is already over 1 at 0.3 eV, the lowest energy that is looked at, so no onset is given. A clear window, in which it stays under 1 just above the plasmon, is looked for only where the plasmon lies under 5 eV.", "The absorption of a small sphere of it in water has no strong, clear peak between 0.5 and 5 eV, but rises to 149 μm² per μm³ by 5 eV. The sphere's plasmon needs ε₁ near −3.5 and a small ε₂."]}, "run_times": {"this_property": ["r²SCAN single point with independent-particle optics (24 atoms, 5×5×5 k-mesh, 404 empty bands): 55 min on 16 vCPUs (AMD EPYC)."]}}